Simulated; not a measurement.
{"formula": "Cu2AgAu8", "space_group": "Cmmm", "property": "Mössbauer parameters", "of": {"nucleus": "197Au"}, "method": {"name": "r²SCAN", "program": "dft", "known_error": "Those of linear gold(I) were 11 to 38% too small, and those of square-planar gold(III) up to 1.9 mm/s off, most of all where the measured one is near zero."}, "notes": ["Spin–orbit coupling is left out, which can move the gradients at and beside Au. In our tests it moved some heavy elements' by next to nothing, and Bi's in Bi₂Se₃ by over half."], "values": {"sites": {"Au1": {"isomer_shift_mm_per_s": null, "quadrupole_splitting_mm_per_s": 1.07, "Vzz_1e21_V_per_m2": 10.1, "asymmetry": 0.19, "Vzz_axis": "along b"}, "Au2": {"isomer_shift_mm_per_s": null, "quadrupole_splitting_mm_per_s": 1.49, "Vzz_1e21_V_per_m2": 13.8, "asymmetry": 0.36, "Vzz_axis": "along a"}, "Au3": {"isomer_shift_mm_per_s": null, "quadrupole_splitting_mm_per_s": -0.74, "Vzz_1e21_V_per_m2": -6.88, "asymmetry": 0.33, "Vzz_axis": "at 42° to its shortest bond (to Cu)"}}}, "structure": {"cell": {"a": 8.264, "b": 10.964, "c": 4.149}, "sites": [["Cu", "4i", 0, 0.1115, 0], ["Ag", "2c", 0.5, 0, 0.5], ["Au", "4h", 0.1649, 0, 0.5], ["Au", "4j", 0, 0.2453, 0.5], ["Au", "8p", 0.1763, 0.3648, 0]], "relaxed_in": "r²SCAN", "starting_structure": "a calculated one from the Alexandria database"}, "ground_state": {"method": "r²SCAN", "program": "dft", "energy_above_hull_meV_per_atom": 65, "magnetic_order": "none"}, "notes_on_the_results": {"notes": ["The parameters are for atoms at rest. Velocities are for the γ ray of 77.3 keV. The splitting has the sign of eQVzz, for the ground level's tabulated quadrupole moment Q of +547 mb (Stone, IAEA, INDC(NDS)-0833, 2021). A site's number counts its element's sites in the structure's order.", "At Au1 the isomer shift comes out as +0.49 mm/s.", "At Au2 the isomer shift comes out as +0.98 mm/s.", "At Au3 the isomer shift comes out as +0.20 mm/s.", "By Löwdin's projections in the DFT code, Au1's d orbitals hold 9.77 electrons, and dxy + dx²−y² − (dxz + dyz)/2 − dz² is −0.02, with z along the axis of Vzz; Au2's d orbitals hold 9.79 electrons, and dxy + dx²−y² − (dxz + dyz)/2 − dz² is −0.05, with z along the axis of Vzz; Au3's d orbitals hold 9.78 electrons, and dxy + dx²−y² − (dxz + dyz)/2 − dz² is +0.02, with z along the axis of Vzz. These counts move charge from anions to cations, so they compare only between sites with like neighbours, and to about 0.03 electron. A positive imbalance makes Vzz more positive, but uneven p orbitals, which aren't counted, often outweigh it.", "The isomer shift is against a source in Pt, from the density at the nucleus by a straight line that is fitted to the measured shifts of 12 sites. It misses those by nearly a fifth of their range, so the shift isn't given as a value."]}, "run_times": {"this_property": ["r²SCAN single point with electric field gradients (11 atoms, 960 k-points): 47 s on 4 vCPUs (Intel Xeon).", "r²SCAN single point with electric field gradients on a coarser k-mesh as a check (11 atoms, 432 k-points): 26 s on 4 vCPUs (Intel Xeon).", "r²SCAN single point (11 atoms, 432 k-points): 92 s on 4 vCPUs (Intel Xeon).", "Together these used 11 vCPU-minutes."]}}